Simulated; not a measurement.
{"formula": "Y3RhIr2ZnIn2", "space_group": "Amm2", "property": "Mössbauer parameters", "of": {"nucleus": "193Ir"}, "method": {"name": "r²SCAN", "program": "dft", "known_error": "These runs use's own PAW data, which differ from the ground state's."}, "notes": ["Spin–orbit coupling is left out, which can move the gradients at and beside Ir and In. In our tests it moved some heavy elements' by next to nothing, and Bi's in Bi₂Se₃ by over half."], "values": {"sites": {"Ir": {"isomer_shift_mm_per_s": 1.64, "quadrupole_splitting_mm_per_s": 4.01, "Vzz_1e21_V_per_m2": 25.9, "asymmetry": 0.15, "Vzz_axis": "along a"}}}, "structure": {"cell": {"a": 3.882, "b": 12.789, "c": 7.395}, "sites": [["Y", "2a", 0, 0, 0], ["Y", "4d", 0, 0.2005, 0.3712], ["Rh", "2a", 0, 0, 0.5623], ["Ir", "4e", 0.5, 0.1654, 0.0792], ["Zn", "2b", 0.5, 0, 0.3196], ["In", "4e", 0.5, 0.1248, 0.7044]], "relaxed_in": "r²SCAN", "starting_structure": "a calculated one from the Open Quantum Materials Database"}, "ground_state": {"method": "r²SCAN", "program": "dft", "energy_above_hull_meV_per_atom": 19, "magnetic_order": "none"}, "notes_on_the_results": {"notes": ["The parameters are for atoms at rest. Velocities are for the γ ray of 73 keV. The splitting has the sign of eQVzz, for the ground level's tabulated quadrupole moment Q of +751 mb (Stone, IAEA, INDC(NDS)-0833, 2021).", "By Löwdin's projections in the DFT code, Ir's d orbitals hold 8.27 electrons, and dxy + dx²−y² − (dxz + dyz)/2 − dz² is −0.03, with z along the axis of Vzz. These counts move charge from anions to cations, so they compare only between sites with like neighbours, and to about 0.03 electron. A positive imbalance makes Vzz more positive, but uneven p orbitals, which aren't counted, often outweigh it.", "The isomer shift is against Ir metal, from the density at the nucleus by a straight line that is fitted to the measured shifts of 7 sites. So few sites make the known error itself unsure, and five of them are complex ions, which we calculated in salts of our own choice."]}, "run_times": {"this_property": ["r²SCAN single point with electric field gradients (9 atoms, 2,112 k-points): 2.9 min on 4 vCPUs (Intel Xeon).", "r²SCAN single point with electric field gradients on a coarser k-mesh as a check (9 atoms, 1,092 k-points): 2.1 min on 4 vCPUs (Intel Xeon).", "r²SCAN single point (9 atoms, 480 k-points): 54 s on 4 vCPUs (AMD EPYC).", "Together these used 23 vCPU-minutes."]}}